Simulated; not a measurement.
{"formula": "Na3Th(PO4)(P2O7)", "space_group": "P-1", "property": "relaxed structure and formation energy", "method": {"name": "r²SCAN", "program": "our DFT code", "known_error": "On oxides and halides in our tests, it missed measured formation enthalpies by 0.07 eV per atom and volumes by 1% on average. Its competing phases and elements may have used any of our builds. Put on one zero, their energies agreed within 0.13 meV per atom in nine of ten, but about one magnetic run in fifty ended in another state."}, "notes": ["A learned potential took the relaxation's first steps, and DFT finished it. No distortion of lower symmetry was looked for, except any that an order of spins or orbitals brings, so the crystal may be unstable against one.", "The values with spin–orbit coupling rest on a further run, with no atom moved. All the others leave it out. In our tests on ThN and ThTe, the coupling raised the formation energy by 0.01 eV per atom in our DFT code, but by 0.06 and 0.03 in VASP.", "The hull is built from a list of measured and predicted phases of these elements, in the same method. Most of those were relaxed by a learned potential and then loosely by DFT, which in a few left the potential's cell as it was.", "In our tests the cohesive energies of Th to Cm missed by up to 1 eV per atom.", "A label such as Na1 counts that element's sites, in the structure's order.", "The formation energy is relative to bcc Na, fcc Th, black P (measured enthalpies usually start from red P or else from white P, which lies higher) and O₂ molecules.", "Our list of phases has no other structure of this formula, so none was compared.", "Thorium has no stable isotope, so this crystal is radioactive.", "The gap in r²SCAN is typically 20 to 30% too narrow, by our tests."], "values": {"formation_energy_eV_per_atom": -2.768, "energy_above_hull_meV_per_atom": 0, "cohesive_energy_eV_per_atom": 5.58, "band_gap_eV": 5.75, "gap_is_direct": false, "least_direct_gap_eV": 5.76, "density_g_per_cm3": 4.17, "volume_Å3_per_atom": 12.61, "magnetic_order": "none", "formation_energy_with_spin_orbit_eV_per_atom": -2.768, "band_gap_with_spin_orbit_eV": 5.7, "least_direct_gap_with_spin_orbit_eV": 5.7, "dimensions_of_bonding": 3, "is_polar": false, "nearest_neighbours_Å": {"P–O": 1.5, "Na–O": 2.25, "Th–O": 2.34}, "neighbours": {"Na1": "7 O (5 at 2.35 to 2.62 and 2 at 3.06 to 3.15 Å) [3 more O at 3.41 to 3.49 Å]", "Na2": "7 O (4 at 2.25 to 2.40 and 3 at 2.83 to 2.86 Å) [1 more O at 3.19 Å]", "Na3": "9 O at 2.42 to 3.25 Å [1 more O at 3.69 Å]", "Th": "9 O (7 at 2.34 to 2.44 and 2 at 2.74 to 2.91 Å)", "P1, P2 and P3": "4 O at 1.50 to 1.62 Å", "O1": "1 P at 1.53 Å, 3 Na (1 at 2.51, 1 at 2.62 and 1 at 2.86 Å) and 1 Th at 2.91 Å", "O2": "1 P at 1.55 Å, 2 Na at 2.34 and 2.38 Å and 1 Th at 2.44 Å", "O3": "1 P at 1.50 Å and 4 Na (1 at 2.25 and 3 at 2.58 to 3.06 Å)", "O4": "1 P at 1.50 Å and 3 Na (1 at 2.36, 1 at 2.37 and 1 at 2.42 Å)", "O5": "1 P at 1.55 Å, 1 Th at 2.43 Å and 3 Na (1 at 2.47, 1 at 2.83 and 1 at 2.86 Å)", "O6": "1 P at 1.55 Å and 2 Th at 2.39 and 2.74 Å", "O7": "2 P at 1.62 Å (127° apart) and 1 Na at 2.35 Å", "O8": "1 P at 1.54 Å, 1 Th at 2.43 Å and 2 Na at 2.65 and 3.08 Å", "O9 and O11": "1 P at 1.52 to 1.53 Å, 1 Th at 2.38 to 2.40 Å and 1 Na at 2.40 to 2.42 Å", "O10": "1 P at 1.51 Å and 1 Th at 2.34 Å"}, "shortest_distances_of_other_pairs_Å": {"Na–Na": 3.06, "Na–P": 3.13, "Th–P": 3.25, "Na–Th": 3.75}, "lowest_mixture_of_other_formulas": [{"formula": "Na5P3O10", "space_group": "C2/c", "share_of_atoms": 0.5, "formation_energy_eV_per_atom": -2.42, "structure_is_from": "the Materials Project"}, {"formula": "NaTh2(PO4)3", "space_group": "Cc", "share_of_atoms": 0.5, "formation_energy_eV_per_atom": -3.114, "structure_is_from": "the Materials Project"}], "energy_above_that_mixture_meV_per_atom": -1}, "structure": {"cell": {"a": 6.491, "b": 8.691, "c": 8.882, "alpha": 109.42, "beta": 93.3, "gamma": 103.71}, "sites": [["Na", "2i", 0.0972, 0.3209, 0.4363], ["Na", "2i", 0.1346, 0.5041, 0.8645], ["Na", "2i", 0.1931, 0.9085, 0.957], ["Th", "2i", 0.4255, 0.1655, 0.7114], ["P", "2i", 0.0943, 0.8837, 0.2953], ["P", "2i", 0.3546, 0.3623, 0.1294], ["P", "2i", 0.4022, 0.7213, 0.638], ["O", "2i", 0.0029, -0.0039, 0.7587], ["O", "2i", 0.093, 0.2382, 0.6659], ["O", "2i", 0.1228, 0.3583, 0.1066], ["O", "2i", 0.2008, 0.5986, 0.6473], ["O", "2i", 0.2081, 0.7801, 0.1656], ["O", "2i", 0.2723, 0.973, 0.4442], ["O", "2i", 0.3895, 0.3196, 0.2922], ["O", "2i", 0.4133, 0.2207, 0.9968], ["O", "2i", 0.413, 0.903, 0.7455], ["O", "2i", 0.4403, 0.7022, 0.4669], ["O", "2i", 0.4873, 0.4662, 0.8386]], "relaxed_in": "r²SCAN", "before_relaxation": {"source": "a calculated one from the Materials Project", "space_group": "P-1", "cell": {"a": 6.534, "b": 8.821, "c": 9.021, "alpha": 109.81, "beta": 93.28, "gamma": 103.66}, "sites": [["Na", "2i", 0.0997, 0.3223, 0.4378], ["Na", "2i", 0.138, 0.5093, 0.8645], ["Na", "2i", 0.2045, 0.9145, 0.965], ["Th", "2i", 0.4256, 0.1666, 0.7093], ["P", "2i", 0.0922, 0.8796, 0.2987], ["P", "2i", 0.3525, 0.3608, 0.1269], ["P", "2i", 0.4078, 0.7268, 0.6413], ["O", "2i", 0.0055, 0.001, 0.754], ["O", "2i", 0.0964, 0.2427, 0.665], ["O", "2i", 0.119, 0.3522, 0.1034], ["O", "2i", 0.2034, 0.6058, 0.6474], ["O", "2i", 0.2082, 0.7769, 0.1702], ["O", "2i", 0.2699, 0.9679, 0.4478], ["O", "2i", 0.3868, 0.3162, 0.2873], ["O", "2i", 0.4171, 0.223, 0.9941], ["O", "2i", 0.4206, 0.9088, 0.7484], ["O", "2i", 0.4528, 0.7072, 0.4724], ["O", "2i", 0.4934, 0.4661, 0.8377]]}}, "notes_on_the_results": {"notes": ["Through its 7 O, Na1 shares a face with 1 Na, edges with 3 Na, 1 Th and 2 P, and corners with 3 Na, 1 Th and 4 P. Through its 7 O, Na2 shares faces with 2 Na, edges with 3 Na, 1 Th and 1 P, and corners with 1 Na, 2 Th and 5 P. Through its 9 O, Na3 shares faces with 3 Na and 2 Th, edges with 2 Na and 2 P, and corners with 2 Na, 1 Th and 5 P. Through its 9 O, Th shares faces with 2 Na, edges with 2 Na, 1 Th and 2 P, and corners with 4 Na and 5 P. Through its 4 O, P1 shares edges with 2 Na and 2 Th, and corners with 4 Na and 1 Th. Through its 4 O, P2 shares an edge with 1 Na, and corners with 6 Na, 2 Th and 1 P (P–O–P 127°). Through its 4 O, P3 shares edges with 2 Na, and corners with 4 Na, 2 Th and 1 P (P–O–P 127°).", "The relaxed crystal is itself among the listed phases, one from the Materials Project, and the Materials Project or the COD lists a sample in its space group.", "No moments survive from a start with parallel spins.", "The band gap is indirect, from a point near k = (0.41, 0.01, 0.33) to Γ. The least direct gap lies at a point near k = (0.4, 0.01, 0.33). Here k is in the reciprocal axes of the conventional cell."]}, "run_times": {"relaxation_and_ground_state": ["The learned potential PET-MAD, first guess at the structure, which DFT may not use (36 atoms): 13 s on 4 vCPUs (Intel Xeon).", "Our DFT code, r²SCAN single point, 2 runs (36 atoms): 21 s (36 k-points, spin-polarised) and 25 s (96 k-points) on 16 vCPUs (AMD EPYC).", "Our DFT code, r²SCAN single point (36 atoms, 12 k-points): 17 s on 4 vCPUs (AMD EPYC).", "Our DFT code, r²SCAN relaxation (36 atoms, 36 k-points, 9 steps): 36 s on 16 vCPUs (AMD EPYC).", "Our DFT code, r²SCAN single point with band energies, 2 runs (36 atoms, 36 k-points): 25 s (bands at 54 k-points) and 36 s (bands at 118 k-points) on 16 vCPUs (AMD EPYC).", "Our DFT code, r²SCAN+SOC single point with band energies (36 atoms, 12 k-points, bands at 13 k-points): 27 s on 16 vCPUs (AMD EPYC).", "Together these used 47 vCPU-minutes."]}}